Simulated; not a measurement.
{"formula": "CaF2", "space_group": "Fm-3m", "property": "a dopant's or impurity's charge states, levels and formation energy", "of": {"defect": "Ba on Ca's site"}, "series": ["Guests on Ca's site in CaF2 (Fm-3m)", "Ba on Ca's site in different crystals"], "results": {"r²SCAN": {"method": {"name": "r²SCAN supercell at one k-point, searched from several starting structures in PBEsol, corrected for its size, and set against HSE06's band edges, with the energies of the states that are stable or nearly so from a larger supercell of 117 atoms", "program": "VASP 6.6.1 for the supercells and the alignment of the band edges, and our DFT code for the host's permittivities, gap in HSE06 and competing phases, with our own scripts for the search, the relaxations and the size correction", "known_error": "As it's run here, against 16 measured levels of s and p elements on a site (12 in Si or Ge), this method was 0.09 eV off on average, or 7% of the gap (34% at worst), where guessing mid-gap is 31% off. That passed our mark. It gave no value for 2 more. The tests of the method as it's run here weren't blind: the calculation, and our rules for which values count, were refined after results on those cases had been seen, though nothing was fitted to them. Formation energies were checked only for 8 interstitial 3d metals in Si, and were 0.43 eV (16%) from measured ones on average, and mostly too low.", "formation_energies": "They are VASP's, all lowered by 0.03 eV, which is our DFT code's difference from it on single points at a charge of 0, each with its own elements. That is because VASP's PAW files here are lighter."}, "values": {"host_band_gap_in_HSE06_eV": 9.44, "stable_charges": [0, -1], "transition_levels": [{"charges": "0/-1", "above_valence_band_eV": 9.31, "below_conduction_band_eV": 0.14}], "formation_energy_with_fermi_level_at_valence_band_top_eV": {"0": 0.83, "-1": 10.14, "-2": 19.93}, "formation_energy_with_fermi_level_in_mid_gap_eV": 0.83, "growth_for_these_energies": {"favours_the_defect": "most", "chemical_potentials_from_elements_at_0_K_eV": {"Ba": -10.36, "Ca": -10.54}, "in_equilibrium_with": ["solid BaF₂ from the Materials Project"]}, "unpaired_electrons": {"0": 0, "-1": 1}}, "bader_charges": {"method": "Bader's partition of r²SCAN's density in our DFT code, on VASP's structures and spins, in units of e. They are usually much smaller than formal charges.", "by_the_cell's_charge": {"0": {"guest": 1.68, "atom_that_it_replaces": 1.69, "nearest_neighbours": [{"element": "F", "count": 8, "mean_charge": -0.84, "in_the_perfect_crystal": -0.85}]}, "−1": {"guest": 1.24, "atom_that_it_replaces": 1.69, "nearest_neighbours": [{"element": "F", "count": 8, "mean_charge": -0.86, "in_the_perfect_crystal": -0.85}]}}}, "second_code": {"method": "Our DFT code repeated the stable states in r²SCAN as single points on VASP's structures and spins, with its own PAW files and its own energies of the elements. It then searched each for a lower electronic state, with the spin free and the atoms held. The structures, the band edges, any change in a larger supercell and any hydrogen-like estimate are taken from the first calculation, so those aren't checked. For a localised carrier only the closed shell at its structure was repeated, since its energy is taken from that.", "levels_above_valence_band": {"(0/−1)": {"VASP_eV": 9.31, "dft_eV": 9.27, "difference_as_percent_of_the_gap": -0.3}}, "formation_energy_from_the_elements_in_mid_gap": {"VASP_eV": 1.04, "dft_eV": 1.02, "difference_as_percent": -2.6}, "search_by_charge": {"0": "It found no state more than 0.05 eV lower.", "−1": "It found no state more than 0.05 eV lower."}}}, "HSE06": {"method": {"name": "HSE06 supercell at one k-point, with the atoms relaxed from where r²SCAN left them after a search in PBEsol, and also from where the other hybrid did, and corrected for its size, with r²SCAN's changes of energy in a larger supercell of 117 atoms", "program": "Our DFT code, after the semilocal runs in VASP 6.6.1, with our own scripts for the search, the relaxations and the size correction", "known_error": "As it's run here, against 18 measured levels of s and p elements on a site (13 in Si or Ge), this method was 0.08 eV off on average, or 9% of the gap (36% at worst), and mostly too high, where guessing mid-gap is 32% off. That passed our mark. The tests of the method as it's run here weren't blind: the calculation, and our rules for which values count, were refined after results on those cases had been seen, though nothing was fitted to them."}, "values": {"host_band_gap_eV": 9.44, "stable_charges": null, "transition_levels": [{"charges": "+1/0", "above_valence_band_eV": null, "below_conduction_band_eV": null}, {"charges": "0/-1", "above_valence_band_eV": 9.41, "below_conduction_band_eV": 0.03}]}}, "DD-RSH-CAM": {"method": {"name": "DD-RSH-CAM supercell at one k-point, with the atoms relaxed from where r²SCAN left them after a search in PBEsol, and corrected for its size, with r²SCAN's changes of energy in a larger supercell of 117 atoms", "program": "Our DFT code, after the semilocal runs in VASP 6.6.1, with our own scripts for the search, the relaxations and the size correction", "known_error": "As it's run here, against 16 measured levels of s and p elements on a site (13 in Si or Ge), this method was 0.10 eV off on average, or 10% of the gap (42% at worst), and mostly too high, where guessing mid-gap is 31% off. That passed our mark. It gave no value for 2 more. The tests of the method as it's run here weren't blind: the calculation, and our rules for which values count, were refined after results on those cases had been seen, though nothing was fitted to them."}, "values": {"host_band_gap_eV": 13.34, "stable_charges": null, "transition_levels": [{"charges": "+1/0", "above_valence_band_eV": null, "below_conduction_band_eV": null}, {"charges": "0/-1", "above_valence_band_eV": 12.36, "below_conduction_band_eV": 0.98}, {"charges": "-1/-2", "above_valence_band_eV": 12.83, "below_conduction_band_eV": 0.51}, {"charges": "-2/-3", "above_valence_band_eV": 12.93, "below_conduction_band_eV": 0.41}]}}}, "agreement": "This defect has no settled list of stable charges in HSE06 or DD-RSH-CAM, so the functionals aren't compared on those, or on whether it has donor or acceptor levels. The one level that can be compared is (0/−1): r²SCAN, HSE06 and DD-RSH-CAM put it 99%, 100% and 93% of the way up their gaps, and differ by 7% of the gap. Levels that aren't settled in HSE06 and DD-RSH-CAM are left out of this comparison, and may differ more. These results aren't independent: the hybrids start from r²SCAN's structures and spins, or from each other's, and try no other charge, and r²SCAN takes HSE06's band edges. At a charge of −2 their spins differ, with a net moment of 2 μB in r²SCAN, 0 μB in HSE06 and 0 μB in DD-RSH-CAM.", "formation_energy_from_the_elements_in_mid_gap": {"about": "The guest comes from its element at 0 K, and any atom that it replaces returns to its own, so no compound limits their chemical potentials. The Fermi level is in the middle of HSE06's gap, and each method has its own lowest charge there. The elements have r²SCAN's structures and magnetic orders in each method, but for weak moments and moves worth under 0.05 eV, and any change that r²SCAN found in a larger supercell is added in each. Unless it's noted otherwise, the r²SCAN and rev-vdW-DF2 values are VASP's, shifted by our DFT code's difference from it on single points in r²SCAN. The HSE06 value comes from the same code and supercells as its levels, with no dispersion forces. The rev-vdW-DF2 value comes from single points in VASP on r²SCAN's structures and spins, at each charge within 0.5 eV of the lowest in r²SCAN. HSE06's and rev-vdW-DF2's formation energies haven't been checked against measurements.", "r²SCAN": {"program": "VASP, shifted towards our DFT code", "charge": 0, "energy_eV": 1.01}, "HSE06": {"program": "our DFT code", "charge": 0, "energy_eV": 1.04, "by_charge_with_fermi_level_at_valence_band_top_eV": {"0": 1.04, "−1": 10.45}}, "rev-vdW-DF2": {"program": "VASP, shifted towards our DFT code", "charge": 0, "energy_eV": 1.02}, "agreement": {"on_the_sign": "they agree", "spread_eV": 0.03, "spread_as_percent_of_the_mean_size": 3}}, "explaining_quantities": {"about": "These are for the first supercell, and the charges that came out stable, except those whose energy is only an estimate. Each functional relaxes from the last one's structure, and stops once it's predicted to gain under 8 meV more (16 in r²SCAN, after its first step), so distances may be a few hundredths of an Å off its own minimum, or still the last one's. One k-point can split bonds that should be equal, by as much as 6% for a soft centre in a narrow gap, and so a splitting of that size doesn't show a real distortion. A guest's move off its site may be false too. Orbitals are Kohn–Sham ones at the supercell's one k-point, which misses the band edges, and count from that functional's own valence-band top with no correction for the cell's charge, so they aren't transition levels. The nearest atoms needn't all be bonded.", "host_band_edges_on_r²SCAN's_structure_with_the_mean_potentials_aligned": {"r²SCAN": {"valence_band_top_eV": 0.0, "conduction_band_bottom_eV": 8.04}, "HSE06": {"valence_band_top_eV": -1.04, "conduction_band_bottom_eV": 8.41}}, "host_static_permittivity_in_r²SCAN_principal_values": [7.2, 7.2, 7.2], "r²SCAN": {"moments_and_shares": "within VASP's atomic spheres", "nearest_atoms_of_the_replaced_atom_Å": {"F": [2.35, 2.35, 2.35, 2.35, 2.35, 2.35, 2.35, 2.35]}, "by_charge": {"+1": {"is_settled": false, "nearest_atoms_Å": {"F": [2.52, 2.52, 2.52, 2.54, 2.54, 2.54, 2.55, 2.71]}, "guest_off_its_site_Å": 0.05, "largest_move_of_a_host_atom_Å": 0.57, "percent_of_the_trapped_carrier_on_the_guest": 1}, "0": {"no_atom_moved_in_this_functional": true, "nearest_atoms_Å": {"F": [2.54, 2.54, 2.54, 2.54, 2.54, 2.54, 2.54, 2.54]}, "guest_off_its_site_Å": 0.0, "largest_move_of_a_host_atom_Å": 0.19, "the_cell's_moment_μB": 0, "highest_filled_orbital": {"eV": -0.05, "percent_on_the_guest": 0}, "lowest_empty_orbital": {"eV": 8.6, "percent_on_the_guest": 6}}, "-1": {"nearest_atoms_Å": {"F": [2.53, 2.54, 2.56, 2.57, 2.6, 2.61, 2.62, 2.63]}, "guest_off_its_site_Å": 0.16, "largest_move_of_a_host_atom_Å": 0.31, "the_cell's_moment_μB": 1, "moment_on_the_guest_μB": 0.04, "highest_filled_orbital": {"eV": 7.38, "percent_on_the_guest": 16}, "lowest_empty_orbital": {"eV": 8.52, "percent_on_the_guest": 10}}}}, "HSE06": {"moments_and_shares": "Hirshfeld's and Voronoi's, in our DFT code", "nearest_atoms_of_the_replaced_atom_Å": {"F": [2.35, 2.35, 2.35, 2.35, 2.35, 2.35, 2.35, 2.35]}, "by_charge": {"+1": {"is_settled": false, "nearest_atoms_Å": {"F": [2.5, 2.52, 2.52, 2.54, 2.54, 2.54, 2.54, 2.7]}, "guest_off_its_site_Å": 0.06, "largest_move_of_a_host_atom_Å": 0.6, "the_cell's_moment_μB": 1, "moment_on_the_guest_μB": 0.01, "highest_filled_orbital": {"eV": -0.09, "percent_on_the_guest": 1}, "lowest_empty_orbital": {"eV": 2.61, "percent_on_the_guest": 1}}, "0": {"is_settled": false, "no_atom_moved_in_this_functional": true, "nearest_atoms_Å": {"F": [2.54, 2.54, 2.54, 2.54, 2.54, 2.54, 2.54, 2.54]}, "guest_off_its_site_Å": 0.0, "largest_move_of_a_host_atom_Å": 0.19, "the_cell's_moment_μB": 0, "highest_filled_orbital": {"eV": -0.05, "percent_on_the_guest": 0}, "lowest_empty_orbital": {"eV": 10.04, "percent_on_the_guest": 2}}, "-1": {"is_settled": false, "nearest_atoms_Å": {"F": [2.55, 2.55, 2.55, 2.56, 2.59, 2.59, 2.6, 2.6]}, "guest_off_its_site_Å": 0.13, "largest_move_of_a_host_atom_Å": 0.3, "the_cell's_moment_μB": 1, "moment_on_the_guest_μB": 0.2, "highest_filled_orbital": {"eV": 8.16, "percent_on_the_guest": 12}, "lowest_empty_orbital": {"eV": 9.93, "percent_on_the_guest": 8}}}}, "DD-RSH-CAM": {"moments_and_shares": "Hirshfeld's and Voronoi's, in our DFT code", "nearest_atoms_of_the_replaced_atom_Å": {"F": [2.35, 2.35, 2.35, 2.35, 2.35, 2.35, 2.35, 2.35]}, "by_charge": {"+1": {"is_settled": false, "nearest_atoms_Å": {"F": [2.51, 2.52, 2.53, 2.54, 2.54, 2.54, 2.55, 2.7]}, "guest_off_its_site_Å": 0.07, "largest_move_of_a_host_atom_Å": 0.63, "the_cell's_moment_μB": 1, "moment_on_the_guest_μB": 0.0, "highest_filled_orbital": {"eV": -0.05, "percent_on_the_guest": 9}, "lowest_empty_orbital": {"eV": 8.0, "percent_on_the_guest": 1}}, "0": {"is_settled": false, "no_atom_moved_in_this_functional": true, "nearest_atoms_Å": {"F": [2.54, 2.54, 2.54, 2.54, 2.54, 2.54, 2.54, 2.54]}, "guest_off_its_site_Å": 0.0, "largest_move_of_a_host_atom_Å": 0.19, "the_cell's_moment_μB": 0, "highest_filled_orbital": {"eV": -0.05, "percent_on_the_guest": 1}, "lowest_empty_orbital": {"eV": 13.97, "percent_on_the_guest": 2}}, "-1": {"is_settled": false, "nearest_atoms_Å": {"F": [2.56, 2.56, 2.57, 2.57, 2.59, 2.59, 2.6, 2.61]}, "guest_off_its_site_Å": 0.13, "largest_move_of_a_host_atom_Å": 0.31, "the_cell's_moment_μB": 1, "moment_on_the_guest_μB": 0.2, "highest_filled_orbital": {"eV": 9.98, "percent_on_the_guest": 12}, "lowest_empty_orbital": {"eV": 13.88, "percent_on_the_guest": 5}}, "-2": {"is_settled": false, "nearest_atoms_Å": {"F": [2.61, 2.61, 2.62, 2.62, 2.62, 2.62, 2.62, 2.62]}, "guest_off_its_site_Å": 0.01, "largest_move_of_a_host_atom_Å": 0.3, "the_cell's_moment_μB": 0, "highest_filled_orbital": {"eV": 10.02, "percent_on_the_guest": 10}, "lowest_empty_orbital": {"eV": 14.02, "percent_on_the_guest": 2}}, "-3": {"is_settled": false, "nearest_atoms_Å": {"F": [2.61, 2.62, 2.63, 2.63, 2.65, 2.66, 2.7], "Ca": [3.63]}, "guest_off_its_site_Å": 0.11, "largest_move_of_a_host_atom_Å": 2.05, "the_cell's_moment_μB": 1, "moment_on_the_guest_μB": 0.23, "highest_filled_orbital": {"eV": 10.22, "percent_on_the_guest": 18}, "lowest_empty_orbital": {"eV": 13.7, "percent_on_the_guest": 15}}}}}, "structure": {"host": {"relaxed_in": "r²SCAN", "relaxed_by": "our DFT code", "cell": {"a": 5.438}, "sites": [["Ca", "4a", 0, 0, 0], ["F", "8c", 0.25, 0.25, 0.25]], "starting_structure": "a measured one from the Crystallography Open Database"}, "defect_in_r²SCAN": {"supercell_vectors_Å": [[-2.719, 5.438, 8.157], [8.157, 5.438, 2.719], [-8.157, 5.438, -2.719]], "the_16_nearest_atoms_from_the_guest_by_charge_Å": {"+1, not settled": [["F", -1.41, 1.47, 1.47], ["F", 1.43, -1.48, -1.46], ["F", -1.49, -1.45, -1.42], ["F", -1.49, -1.44, 1.46], ["F", -1.48, 1.44, -1.47], ["F", 1.43, 1.5, -1.47], ["F", 1.42, -1.5, 1.5], ["F", 1.88, 1.37, 1.38], ["Ca", 2.72, 0.0, -2.73], ["Ca", 2.69, -2.79, 0.0], ["Ca", -2.79, -2.69, 0.07], ["Ca", -2.77, 2.72, -0.01], ["Ca", -0.09, -2.76, -2.73], ["Ca", -2.78, 0.0, 2.73], ["Ca", -0.05, 2.74, -2.79], ["Ca", -2.77, 0.01, -2.76]], "0": [["F", 1.46, 1.46, 1.47], ["F", 1.47, -1.46, -1.46], ["F", 1.46, -1.46, 1.47], ["F", -1.47, -1.46, 1.46], ["F", -1.46, 1.46, -1.47], ["F", -1.46, -1.46, -1.47], ["F", 1.47, 1.47, -1.46], ["F", -1.47, 1.47, 1.46], ["Ca", 2.74, 0.0, 2.76], ["Ca", 2.76, 0.0, -2.74], ["Ca", -2.76, 0.0, 2.74], ["Ca", -2.74, 0.0, -2.76], ["Ca", 0.0, -2.76, -2.75], ["Ca", 0.0, 2.76, 2.75], ["Ca", -2.75, -2.76, 0.0], ["Ca", 0.0, -2.76, 2.75]], "-1": [["F", 1.27, 1.54, -1.56], ["F", 1.27, 1.54, 1.58], ["F", 1.26, -1.59, -1.56], ["F", 1.27, -1.58, 1.58], ["F", -1.6, 1.43, -1.47], ["F", -1.6, 1.43, 1.48], ["F", -1.6, -1.48, -1.46], ["F", -1.59, -1.48, 1.47], ["Ca", 2.59, -0.02, -2.63], ["Ca", 2.58, 2.65, 0.01], ["Ca", 2.59, -0.02, 2.67], ["Ca", 2.59, -2.69, 0.0], ["Ca", -0.19, 2.76, -2.77], ["Ca", -0.18, 2.77, 2.79], ["Ca", -2.87, 2.71, 0.01], ["Ca", -0.18, -2.81, -2.77]]}}}, "notes": {"on all the methods": ["Charges from +2 to −4 were calculated, in a supercell of 60 atoms whose images lie 10.2 Å apart. There, at one mean-value k-point, away from Γ, VASP relaxed 54 defect structures with PBEsol, and then, with r²SCAN, the best at each charge that the defect held. A relaxation stops, often at its first step in the second functional, once it is predicted to gain under 4 meV more in the first or 8 meV in the second (16 after its first step), and that gain is counted. One that runs out of steps may have up to 50 meV left. The size correction (after Kumagai and Oba) uses a static permittivity of 7.2. Of the structures in PBEsol, 28 began from random distortions, at charges of 0, −1 and −2. Where PBEsol left other forms near the best there, the lowest few were relaxed in r²SCAN too. That stage found no clearly lower state that is counted.", "An electron that might trap itself beside it wasn't sought.", "Only the nearest neighbours are listed, so longer bonds may be left out.", "Every value leaves out spin–orbit coupling, which in r²SCAN hardly changes the host's gap.", "The host was relaxed with its symmetry kept. On a coarser k-mesh that both codes took, VASP's gap with the supercell's PAW files differs from our DFT code's in HSE06 by −0.006 eV (−0.1%), and in DD-RSH-CAM by −0.030 eV (−0.2%).", "DD-RSH-CAM's share of exact exchange comes from the electronic permittivity in r²SCAN, and wasn't made self-consistent. Fitted to the screening in the random-phase approximation on r²SCAN's bands, its inverse range is 1.51 Å⁻¹.", "The search can still miss a lower structure. In 91 settled defects of a random sample, twelve further random starting structures at each charge that they held lowered the least energy at some Fermi level by over 0.1 eV in 11, in r²SCAN's first supercell. The median of those falls was 0.4 eV (17% of the gap), and the largest 1.9 eV. Counting unstable charges too, 27 of 424 states fell by over 0.1 eV. This record's values include no such further random structures.", "To scale any error here, 0.1 eV is 1.1% of this crystal's gap in HSE06. The tests and other runs of ours that the methods' notes cite mostly used earlier builds of the programs."], "on r²SCAN": ["Aligned by the mean electrostatic potential, HSE06's valence-band top lies 1.04 eV below r²SCAN's, and its conduction-band bottom 0.37 eV above r²SCAN's, whose gap is 8.04 eV with the supercell's settings. Unless it is said below, a deep level stays put while those edges move, so its depth changes by that edge's shift.", "With r²SCAN, VASP also relaxed the states that are stable or nearly so in a larger supercell, of 117 atoms whose images lie 12.8 Å apart, and corrected them likewise. That changed their energies by +0.05 eV at +1 with the hole trapped, −0.03 eV at 0, −0.01 eV at −1 and +0.09 eV at −2. The results include those changes, while the structures and the relaxation that follows a capture are the first cell's. Any other charge takes the change of the nearest one that was repeated without a trapped carrier. Counting from the valence-band top, the first cell alone gave (+1/0) at 1.85 eV; (0/−1) at 9.29 eV. Not all of that is settled.", "At a charge of 0, it has 8 F at 2.54 Å, where Ca had 8 F at 2.35 Å. At a charge of −1, with one unpaired electron and 66% of the atoms' spin on one Ba and five Ca, it has 8 F at 2.53 to 2.63 Å, where Ca had 8 F at 2.35 Å. At a charge of +1 the defect has the localised hole. It is shared by two F, which close from 2.64 to 1.97 Å and hold 57% and 39% of its orbital.", "The following capture's numbers are only for information, and aren't settled, since the energy of one of its two charges isn't. At a charge of +1 the defect can capture an electron from the conduction-band bottom, which frees 7.67 eV. The atoms then move, by 3.9 amu^½ Å in mass-weighted distance, and give 2.75 eV to phonons, so the emission peaks at 4.92 eV. Of that relaxation, 0.62 eV is the correction for the cell's size, mostly for the ions' polarisation beyond it. The motion and its forces are only those within the cell. By the forces that set off that motion, the phonons' mean energy is 54 meV, and so the Huang–Rhys factor is 51. That makes the band 0.91 eV wide at half its height in the cold, and 1.03 eV at 300 K. The two states' parabolas cross 2.2 eV up, which is the classical barrier to capture without light. Any error in HSE06's gap passes into these energies.", "A hole traps itself beside it by 1.77 eV, and in the perfect crystal by 1.76 eV, so the defect hardly binds it, and the energy and levels at a charge of +1 aren't counted.", "These numbers aren't settled, and are only for information. With the Fermi level at the valence-band top, the formation energy came out at −0.94 eV at a charge of +1. A localised carrier's energy is from an orbital of the distorted cell without it, and moves with its band edge from r²SCAN to HSE06. Counted from the valence-band top, the runs put the level (+1/0) at 1.77 eV.", "With the Fermi level at the valence-band top, the formation energy is 30.19 eV at a charge of −3 and 40.97 eV at −4. By these runs those charges are never stable, and in a larger cell the defect may not keep them.", "F₂ is taken as no richer than at 1000 K and 1 bar, and all else is at 0 K.", "At a charge of −2, where it isn't stable, the last carriers may be the band's own, which only so small a cell holds near the defect. The level (0/−1) lies inside r²SCAN's own conduction band, and would leave the gap if it moved with that edge to HSE06's. HSE06 often makes so wide a gap too narrow, by a few tenths of an eV or, in the widest, by over 2 eV, so levels may lie further from one edge or both than is given, and one just inside the true gap may be missed. The edges' error also passes into the formation energies of charged states, and of those with a shallow or localised carrier.", "The chemical potentials rest on energies at 0 K in r²SCAN, by our DFT code, of the elements, the host and any competing phases, each relaxed within its symmetry and searched for lower magnetic states in small cells. Those phases were picked from lists of known and predicted crystals by earlier calculations and learned potentials' estimates, so one may have been missed. Unmeasured cells that seem to be only the host with a little of the guest weren't counted.", "The formation energy depends only on the difference between the two chemical potentials, and other pairs may give the same."], "on HSE06": ["Our DFT code then relaxed the perfect cell and nine of the defect's structures in HSE06, on the same lattice. The perfect cell's atoms hardly moved. The valence-band top is the perfect cell's highest level, moved by HSE06's step from its k-point to the true top, and the gap of 9.4 eV is HSE06's by our DFT code.", "The study in r²SCAN has these doubts. A hole traps itself beside it by 1.77 eV, and in the perfect crystal by 1.76 eV, so the defect hardly binds it, and the energy and levels at a charge of +1 aren't counted. The hybrid started only from its structures and what those became in the other hybrid, so a level beside a charge of +1 isn't settled here either.", "At each structure's end our DFT code searched for a lower electronic state, with the net spin free. The atoms were held in that search, so it can miss a state that is lower only once they have moved. At a charge of −2 the state that counts is that search's, with opposed moments and no net spin, and lies 0.09 eV below the state with two unpaired electrons from which the search began, which is part of its gain on relaxing.", "At a charge of −4 the defect was also relaxed from the structure and spin that it has in DD-RSH-CAM, which gave the state that counts, whose gain on relaxing is from there. At a charge of −3 the defect was also relaxed from the structure and spin that it has in DD-RSH-CAM, which gave the state that counts, whose gain on relaxing is from there.", "With r²SCAN, VASP also relaxed the states that are stable or nearly so in a larger supercell, of 117 atoms whose images lie 12.8 Å apart, and corrected them likewise. That changed their energies by +0.05 eV at +1, −0.03 eV at 0, −0.01 eV at −1 and +0.09 eV at −2. HSE06 wasn't run in that cell, and its energies at those charges are given the same changes. Any other charge takes the change of the nearest one that was repeated without a trapped carrier. Where its own hole is spread and not trapped, that state takes the change of the one without it.", "As the Fermi level rises through the gap, the defect's charge seems to go from +1 to 0, then −1. (+1/0) isn't settled, and came out 0.40 eV above the valence-band top and 9.04 eV below the conduction-band bottom. (0/−1) lies 9.41 eV above the valence-band top and 0.03 eV below the conduction-band bottom.", "Counting from the valence-band top, the study from r²SCAN's energies, in the same gap, has (+1/0) at 1.77 eV; (0/−1) at 9.31 eV. That study's energy at a charge of +1 isn't plain r²SCAN's, whose self-interaction tends to spread a carrier. The trapped hole's energy is taken from its orbital, as calculated in the same structure without that carrier. Not all of that study's levels are settled.", "At a charge of 0, it has 8 F at 2.54 Å, where Ca had 8 F at 2.35 Å. At a charge of +1, with one unpaired electron and 95% of the atoms' spin on two F, it has 8 F at 2.50 to 2.70 Å, where Ca had 8 F at 2.35 Å. At a charge of −1, with one unpaired electron and 71% of the atoms' spin on one Ba and five Ca, it has 8 F at 2.55 to 2.60 Å, where Ca had 8 F at 2.35 Å.", "The defect's own relaxation in HSE06 gained 0.02 eV at +1, 0.00 eV at 0, 0.02 eV at −1, 0.10 eV at −2, 0.03 eV at −3 and 0.04 eV at −4. With self-interaction taken out, the study in r²SCAN traps a hole 1.77 eV from the valence-band top, at a charge of +1. Methods can differ by half an eV or more on such a carrier, even on one structure.", "The following capture's numbers are only for information, and aren't settled, since its level isn't. At a charge of +1 the defect can capture an electron from the conduction-band bottom, which frees 9.04 eV. The atoms then move, by 4.2 amu^½ Å in mass-weighted distance, and give 3.06 eV to phonons, so the emission peaks at 5.98 eV. Of that relaxation, 0.58 eV is the correction for the cell's size, mostly for the ions' polarisation beyond it. The motion and its forces are only those within the cell. By the forces that set off that motion, the phonons' mean energy is 58 meV, and so the Huang–Rhys factor is 53. That makes the band 0.99 eV wide at half its height in the cold, and 1.10 eV at 300 K. The two states' parabolas cross 2.9 eV up, which is the classical barrier to capture without light. Any error in HSE06's gap passes into these energies.", "The level (0/−1) lies so near the conduction-band bottom that the charge −1 may not be stable. HSE06 often makes so wide a gap too narrow, by a few tenths of an eV or, in the widest, by over 2 eV, so levels may lie further from one edge or both than is given, and one just inside the true gap may be missed.", "The search can miss holes that are trapped on separate anions, and the hybrid was given a further start for them only where its notes say so, on one choice of atoms. So a state with several holes may lie lower than any here, by some tenths of an eV or more, which would move or add levels on the valence band's side."], "on DD-RSH-CAM": ["Our DFT code then relaxed the perfect cell and nine of the defect's structures in DD-RSH-CAM, on the same lattice. The perfect cell's atoms hardly moved. The valence-band top is the perfect cell's highest level, moved by DD-RSH-CAM's step from its k-point to the true top, and the gap of 13.3 eV is DD-RSH-CAM's by our DFT code. DD-RSH-CAM's share of exact exchange falls from 100% at short range to 46% at long range, which is the inverse of the crystal's electronic permittivity, and is half way between at 0.3 Å.", "The study in r²SCAN has these doubts. A hole traps itself beside it by 1.77 eV, and in the perfect crystal by 1.76 eV, so the defect hardly binds it, and the energy and levels at a charge of +1 aren't counted. The hybrid started only from its structures, so a level beside a charge of +1 isn't settled here either.", "At each structure's end our DFT code searched for a lower electronic state, with the net spin free. The atoms were held in that search, so it can miss a state that is lower only once they have moved. At a charge of −2 the state that counts is that search's, with opposed moments and no net spin, and lies 0.08 eV below the state with two unpaired electrons from which the search began, which is part of its gain on relaxing. At a charge of −3 the state that counts is that search's, with one unpaired electron, and lies 0.11 eV below the state with three unpaired electrons from which the search began, which is part of its gain on relaxing. At a charge of −4 the state that counts is that search's, with two unpaired electrons, and lies 0.17 eV below the state with four unpaired electrons from which the search began, which is part of its gain on relaxing.", "With r²SCAN, VASP also relaxed the states that are stable or nearly so in a larger supercell, of 117 atoms whose images lie 12.8 Å apart, and corrected them likewise. That changed their energies by +0.05 eV at +1, −0.03 eV at 0, −0.01 eV at −1 and +0.09 eV at −2. DD-RSH-CAM wasn't run in that cell, and its energies at those charges are given the same changes. Any other charge takes the change of the nearest one that was repeated without a trapped carrier. Where its own hole is spread and not trapped, that state takes the change of the one without it.", "As the Fermi level rises through the gap, the defect's charge seems to go from +1 to 0, then −1, then −2, then −3. (+1/0) isn't settled, and came out 3.06 eV above the valence-band top and 10.28 eV below the conduction-band bottom. (0/−1) lies 12.36 eV above the valence-band top and 0.98 eV below the conduction-band bottom. (−1/−2) lies 12.83 eV above the valence-band top and 0.51 eV below the conduction-band bottom. (−2/−3) lies 12.93 eV above the valence-band top and 0.41 eV below the conduction-band bottom.", "Counting from the valence-band top, the study from r²SCAN's energies, in HSE06's gap of 9.4 eV, has (+1/0) at 1.77 eV; (0/−1) at 9.31 eV. That puts (+1/0) 7.67 eV and (0/−1) 0.14 eV below HSE06's conduction-band bottom. That study's energy at a charge of +1 isn't plain r²SCAN's, whose self-interaction tends to spread a carrier. The trapped hole's energy is taken from its orbital, as calculated in the same structure without that carrier. Not all of that study's levels are settled.", "At a charge of 0, it has 8 F at 2.54 Å, where Ca had 8 F at 2.35 Å. At a charge of +1, with one unpaired electron and 97% of the atoms' spin on two F, it has 8 F at 2.51 to 2.70 Å, where Ca had 8 F at 2.35 Å. At a charge of −1, with one unpaired electron and 72% of the atoms' spin on one Ba and five Ca, it has 8 F at 2.56 to 2.61 Å, where Ca had 8 F at 2.35 Å. At a charge of −2, it has 8 F at 2.62 Å, where Ca had 8 F at 2.35 Å. At a charge of −3, with one unpaired electron and 45% of the atoms' spin on one Ca and one Ba, it has 7 F at 2.61 to 2.70 Å, where Ca had 8 F at 2.35 Å (of which 1 F is now 4.30 Å away), and one F atom has moved 2.1 Å away from the defect's site.", "The defect's own relaxation in DD-RSH-CAM gained 0.07 eV at +1, 0.00 eV at 0, 0.03 eV at −1, 0.10 eV at −2, 0.51 eV at −3 and 0.73 eV at −4. With self-interaction taken out, the study in r²SCAN traps a hole 1.77 eV from the valence-band top, at a charge of +1. Methods can differ by half an eV or more on such a carrier, even on one structure.", "The following capture's numbers are only for information, and aren't settled, since its level isn't. At a charge of +1 the defect can capture an electron from the conduction-band bottom, which frees 10.28 eV. The atoms then move, by 4.3 amu^½ Å in mass-weighted distance, and give 3.45 eV to phonons, so the emission peaks at 6.83 eV. Of that relaxation, 0.58 eV is the correction for the cell's size, mostly for the ions' polarisation beyond it. The motion and its forces are only those within the cell. By the forces that set off that motion, the phonons' mean energy is 62 meV, and so the Huang–Rhys factor is 56. That makes the band 1.09 eV wide at half its height in the cold, and 1.19 eV at 300 K. The two states' parabolas cross 3.4 eV up, which is the classical barrier to capture without light. Any error in DD-RSH-CAM's gap passes into these energies.", "The charge −2 is stable by only 0.05 eV, which is within this method's error, so it may not be stable at all. In our tests on seven alkali halides, DD-RSH-CAM's gap was within 0.45 eV of the measured one in five, and 0.8 and 1.3 eV too wide in the two fluorides. So this gap may be too wide, and levels may lie nearer one edge or both than is given.", "The search can miss holes that are trapped on separate anions, and the hybrid was given a further start for them only where its notes say so, on one choice of atoms. So a state with several holes may lie lower than any here, by some tenths of an eV or more, which would move or add levels on the valence band's side.", "This Ba has its usual valence at a charge of 0, so at −2 and −3 the last electrons may be trapped on the host's atoms beside it."]}, "run_times": ["HSE06 single point, with a search for lower states, in our DFT code, 2 runs (60 atoms): 105 to 194 s each on 8 vCPUs (AMD EPYC, Intel Xeon).", "HSE06 relaxation, with a search for lower states, in our DFT code, 10 runs (60 atoms): 82 to 3,295 s each on 8 vCPUs (AMD EPYC, Intel Xeon).", "HSE06 band edges of the host in our DFT code (3 atoms): 7 s on 16 vCPUs (AMD EPYC).", "DD-RSH-CAM single point, with a search for lower states, in our DFT code, 2 runs (60 atoms): 186 to 270 s each on 8 vCPUs (AMD EPYC, Intel Xeon).", "DD-RSH-CAM relaxation, with a search for lower states, in our DFT code, 11 runs (60 atoms): 139 to 14,341 s each on 8 vCPUs (AMD EPYC, Intel Xeon).", "DD-RSH-CAM band edges of the host in our DFT code (3 atoms): 8 s on 16 vCPUs (AMD EPYC).", "HSE06 single point of a reference in our DFT code, 2 runs (1 atoms): 13 to 19 s each on 8 vCPUs (AMD EPYC).", "r²SCAN single point, with a search for lower states, in our DFT code, 4 runs (60 atoms): 30 to 86 s each on 8 vCPUs (AMD EPYC, Intel Xeon).", "r²SCAN single point of a reference in our DFT code, 2 runs (1 atoms): 3 to 5 s each on 8 vCPUs (AMD EPYC)."]}